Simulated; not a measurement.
{"formula": "C6H6N4", "space_group": "P2_1/c", "property": "orbital make-up of the electronic states", "method": {"name": "r²SCAN+rVV10, with Löwdin's projections of the states", "program": "our DFT code", "known_error": "In our tests on 61 crystals, our DFT code and VASP agreed within 0.05 eV on a centre and 1 point on a share nine times in ten, but another choice of orbitals often changes a share by 10 to 60% of itself, and typically moves a centre by 0.1 eV, or by 0.3 for an early metal's d and 0.7 for a metal's p."}, "notes": ["Our DFT code projects the states on free atoms' orbitals, made orthogonal by Löwdin's method, and our own script averages over energy, so counts and shares are approximate.", "A shell's centre is the mean energy of the middle 80% of its filled states, over all its element's atoms, and its marks are the means around their 10% and 90% points. Its count includes its share of the bonds, so a formally empty shell has one too.", "Energies are from the valence-band top, and states are counted down to −12 eV. A shell may have gaps between its marks, so its centre is a mean and needn't be a level. Weight in a distant band can pull a mark far out, and the centre too.", "The shares of the highest filled and the lowest empty state are means over any states that are degenerate with them. Those within 0.3 eV can differ, since a flatter band nearby can outweigh that state.", "The rest of the states lies in shells that aren't named, such as most elements' outer s, or in no orbital, as between the atoms.", "The remaining notes are on the crystal's structure and ground state.", "In a crystal of molecules, the gap in r²SCAN+rVV10 was typically 35 to 45% narrower than by G₀W₀ in our tests."], "caution": "Some of these results are doubtful; see the notes after them.", "structure": {"cell": {"a": 4.806, "b": 9.78, "c": 6.839, "beta": 110.82}, "sites": [["C", "4e", 0.0625, 0.0628, 0.0525], ["C", "4e", 0.0843, 0.2241, 0.6352], ["C", "4e", 0.3467, 0.0879, 0.1903], ["H", "4e", 0.0258, 0.1188, 0.6487], ["H", "4e", 0.4549, 0.7277, 0.6557], ["H", "4e", 0.4605, 0.5232, 0.2489], ["N", "4e", 0.0999, 0.6823, 0.4798], ["N", "4e", 0.3557, 0.2236, 0.2405]], "relaxed_in": "r²SCAN+rVV10", "starting_structure": "a measured one from the Crystallography Open Database"}, "values": {"filled_shells": {"C 2p": {"electrons_per_atom": 2.7, "centre_eV": -5.61, "lower_mark_eV": -10.4, "upper_mark_eV": -0.7}, "H 1s": {"electrons_per_atom": 0.6, "centre_eV": -7.73, "lower_mark_eV": -10.9, "upper_mark_eV": -5.4}, "N 2p": {"electrons_per_atom": 3.6, "centre_eV": -5.24, "lower_mark_eV": -10.6, "upper_mark_eV": -1.9}}, "shares_within_0.3_eV_of_the_valence_band_top_percent": {"C 2p": 88, "N 2p": 11, "the rest": 1}, "shares_within_0.3_eV_of_the_conduction_band_bottom_percent": {"C 2p": 66, "N 2p": 23, "H 1s": 1, "the rest": 10}, "shares_of_the_highest_filled_state_percent": {"C 2p": 89, "N 2p": 10, "the rest": 1}, "shares_of_the_lowest_empty_state_percent": {"C 2p": 68, "N 2p": 22, "H 1s": 1, "the rest": 10}}, "ground_state": {"method": "r²SCAN+rVV10", "program": "our DFT code", "energy_above_hull_meV_per_atom": 161, "magnetic_order": "none"}, "notes_on_the_results": {"notes": ["What a shell has below the lowest energy that is counted, as in the 2s bands of N, O and F, is left out, so its count can be short. That limit may run through a band here, so the marks and centres of C 2p, H 1s and N 2p may depend on it.", "The remaining notes are on the crystal's structure and ground state.", "Its volume ends 7% smaller than in the measured structure from which it began. The calculation leaves out thermal and zero-point expansion."]}, "run_times": {"this_property": ["Our DFT code, r²SCAN+rVV10 single point with density of states (32 atoms, 72 k-points, 648-point k-mesh for the density of states): 59 s on 16 vCPUs (Intel Xeon)."]}}